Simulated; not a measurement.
{"formula": "LaSnF7", "space_group": "P2_1/c", "property": "Seebeck coefficient against doping and temperature", "of": {"carriers": "electrons"}, "method": {"name": "Boltzmann equation at a constant relaxation time, on r²SCAN's bands with spin–orbit coupling", "program": "The DFT code and BoltzTraP2 26.3.1", "known_error": "In our only tests with gaps over 1 eV in r²SCAN, on three oxides and TiCoSb, whose gaps reach 2.2 eV, it fell short of all 14 measured coefficients, typically by a third. Our checks add no k-points between the lines that a note describes, so a value can occasionally be off by several times what they show, above all where many bands cross near an edge, as in a supercell."}, "notes": ["Each mass is that of one parabolic band with as many electrons and the same conductivity or Seebeck coefficient.", "The values without an axis are for grains of all orientations side by side. In so low a symmetry the axes are the conductivity's principal ones, which are found anew at each doping and temperature.", "While one sign of carrier conducts, the coefficient depends on how the relaxation time changes with energy, and not on its length. The second set of values has scattering in proportion to the density of states, which in doped crystals missed measurements by more, nearly always falling short, and sometimes had the wrong sign.", "The highest power factor is sought among the dopings of 10¹⁷ to 10²¹ per cm³ that give the coefficient the carriers' own sign, and leave the Fermi level within 0.5 eV of the gap.", "Doping only moves the Fermi level in the static crystal's bands, which is crude at 10²¹ per cm³. Phonon drag and polarons are left out, and whether the crystal can be so doped or so heated isn't calculated.", "The remaining notes are on the crystal's structure and ground state.", "The gap of a halide in r²SCAN is typically 25 to 35% too narrow, by our tests."], "values": {"net_doping_per_cm3": [1e+18, 1e+19, 1e+20, 1e+21], "seebeck_coefficient_microvolt_per_K": {"300 K": [-483, -288, -117, -8], "600 K": [-573, -376, -187, -32], "900 K": [-625, -427, -233, -61]}, "seebeck_coefficient_with_scattering_by_density_of_states_microvolt_per_K": {"300 K": [-432, -238, -74, 30], "600 K": [-517, -320, -133, 24], "900 K": [-569, -371, -178, -2]}, "seebeck_coefficient_by_axis_microvolt_per_K": {"best conducting": {"300 K": [-484, -289, -119, null], "600 K": [-576, -379, -190, null], "900 K": [-628, -430, -237, -67]}, "second": {"300 K": [-483, -287, -116, -24], "600 K": [-575, -378, -190, -43], "900 K": [-629, -431, -237, -67]}, "third": {"300 K": [-481, -286, -115, null], "600 K": [-567, -370, -180, -11], "900 K": [-614, -416, -222, -42]}}, "conductivity_over_relaxation_time_1e18_per_ohm_m_s": {"300 K": [0.029, 0.28, 2.7, 15], "600 K": [0.025, 0.25, 2.3, 12], "900 K": [0.019, 0.19, 1.7, 9.7]}, "conductivity_over_relaxation_time_by_axis_1e18_per_ohm_m_s": {"best conducting": {"300 K": [0.034, 0.34, 3.2, 18], "600 K": [0.03, 0.29, 2.8, 16], "900 K": [0.023, 0.23, 2.1, 12]}, "second": {"300 K": [0.027, 0.27, 2.5, 15], "600 K": [0.023, 0.23, 2.2, 13], "900 K": [0.018, 0.18, 1.7, 9.8]}, "third": {"300 K": [0.025, 0.25, 2.3, 10], "600 K": [0.021, 0.21, 2.0, 8.8], "900 K": [0.016, 0.15, 1.4, 7.0]}}, "fermi_level_above_the_conduction_band_bottom_eV": {"300 K": [-0.08, -0.02, 0.07, 0.29], "600 K": [-0.22, -0.1, 0.04, 0.27], "900 K": [-0.39, -0.21, -0.02, 0.22]}, "conductivity_mass_in_electron_masses": {"300 K": [0.98, 0.99, 1.1, 1.9], "600 K": [1.1, 1.1, 1.2, 2.3], "900 K": [1.5, 1.5, 1.6, 2.9]}, "seebeck_mass_in_electron_masses": {"300 K": [0.92, 0.92, 0.94, null], "600 K": [0.93, 0.93, 0.93, 0.54], "900 K": [0.92, 0.92, 0.91, 0.69]}, "highest_power_factor_over_relaxation_time_1e10_W_per_m_K2_s": {"300 K": 3.7, "600 K": 8.3, "900 K": 10}, "doping_at_that_power_factor_per_cm3": {"300 K": 7e+19, "600 K": 1e+20, "900 K": 2e+20}, "seebeck_coefficient_at_that_power_factor_microvolt_per_K": {"300 K": -136, "600 K": -162, "900 K": -181}, "gap_of_these_bands_eV": 6.45}, "structure": {"cell": {"a": 9.32, "b": 5.746, "c": 12.536, "beta": 118.23}, "sites": [["La", "4e", 0.1889, 0.2409, 0.2645], ["Sn", "4e", 0.2734, 0.7446, 0.0424], ["F", "4e", 0.0342, 0.7387, 0.9484], ["F", "4e", 0.037, 0.6008, 0.7313], ["F", "4e", 0.2592, 0.5523, 0.1678], ["F", "4e", 0.2697, 0.0219, 0.1335], ["F", "4e", 0.2833, 0.0414, 0.4585], ["F", "4e", 0.2878, 0.5571, 0.4196], ["F", "4e", 0.4876, 0.2344, 0.363]], "relaxed_in": "r²SCAN", "starting_structure": "a calculated one from the Materials Project"}, "ground_state": {"method": "r²SCAN", "program": "dft", "energy_above_hull_meV_per_atom": 0, "magnetic_order": "none"}, "notes_on_the_results": {"notes": ["The bands have a gap of 6.45 eV, against a gap of 6.45 eV without spin–orbit coupling. r²SCAN puts empty f bands too low and filled ones too high, so these results would be unreliable if the narrow f bands of La lay near a band edge, which this calculation doesn't tell.", "Within 0.3 eV of their bottom, the conduction bands have minima at Γ (one valley).", "The sums count the calculated bands' states within 1.2 eV of the band edges, with BoltzTraP2's limit on the Fermi function's argument (fd._FD_XMAX) set to 60. For the second set, our script finds the mean squared velocity at each energy in bins of 0.005 meV, on up to eight randomly shifted k-meshes.", "BoltzTraP2 interpolated the bands from 174 k-points that symmetry leaves distinct, and misses further points near the edges by about 1 meV. The crystal's lattice planes lie up to 11.0 Å apart, so each k-point near a band edge was put on a line of 12 across the zone, at right angles to those planes. As a check, the sums were repeated with lines of half as many, and with a Fourier series that is smoother from one line to the next, each time with other random shifts. That changes the given tables of Seebeck coefficients and conductivities by 5% or less, with a coefficient's size taken as at least 86 μV/K and at most 500. Any that it changes by over 5%, or doesn't give, is null, as is an axis's coefficient wherever its conductivity is. So is any mass or power factor that rests on one, or itself changes by over 10%, or whose best doping isn't settled. A Seebeck mass is also null where the coefficient is under 10 μV/K in size."]}, "run_times": {"this_property": ["r²SCAN+SOC single point with band energies, 2 runs (36 atoms, 18 k-points): 70 s (bands at 25 k-points) and 98 s (bands at 68 k-points) on 16 vCPUs (Intel Xeon).", "r²SCAN+SOC single point with band energies (36 atoms, 18 k-points, bands at 115 k-points): 3.0 min on 16 vCPUs (Intel Xeon).", "BoltzTraP2, band interpolation and Boltzmann transport, 3 runs (36 atoms, 63 bands): from 35 s (174 irreducible k-points) to 51 s (90 irreducible k-points) on 4 vCPUs (AMD EPYC), summing to 2.2 min.", "BoltzTraP2, band interpolation and search for valleys (36 atoms, 63 bands, 65 irreducible k-points): 2 s on 4 vCPUs (AMD EPYC).", "Together these used 1.7 vCPU-hours."]}}